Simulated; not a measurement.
{"formula": "VCrMnIr", "space_group": "F-43m", "property": "magnetocrystalline anisotropy and orbital moments", "method": {"name": "r²SCAN with spin–orbit coupling, by second variation with a local stand-in for r²SCAN's exchange–correlation kernel in the spins' response", "program": "dft", "known_error": "We haven't tested its orbital moments against measurements."}, "notes": ["In the calculated order, spins are opposed in all of the Cr–Mn pairs at 2.61 Å and in all of the Cr–V pairs at 2.61 Å. The real crystal's pattern can be another.", "Orbital moments are means over a site's atoms, within atomic spheres, in second variation, and positive where parallel to the atom's spin.", "The finest k-mesh has 729 points, with 43 empty bands and a smearing of 0.1 eV.", "The remaining notes are on the crystal's structure and ground state.", "r²SCAN puts the magnetic metals Cr, Fe and Co too low in energy beside many of their compounds, so one that has been made can seem unstable, most of all where that element is among its competing phases.", "r²SCAN can give a metal moments that are too large, or that the real one lacks, and can choose the wrong order."], "values": {"anisotropy_constant_MJ_per_m3": null, "spin_magnetisation_T": 0.63, "orbital_moments_μB": {"spins along a": {"V": 0.012, "Cr": 0.023, "Mn": 0.032, "Ir": -0.029}}}, "structure": {"cell": {"a": 6.018}, "sites": [["V", "4a", 0, 0, 0], ["Cr", "4c", 0.25, 0.25, 0.25], ["Mn", "4b", 0.5, 0.5, 0.5], ["Ir", "4d", 0.75, 0.75, 0.75]], "relaxed_in": "r²SCAN", "starting_structure": "a calculated one from the Alexandria database"}, "ground_state": {"method": "r²SCAN", "program": "dft", "energy_above_hull_meV_per_atom": 59, "magnetic_order": "ferrimagnetic"}, "notes_on_the_results": {"notes": ["Spin–orbit coupling is added to the collinear state by second variation. In r²SCAN the spin moments within atomic spheres are V 1.33, Cr −2.33, Mn 3.68, Ir 0.19 μB.", "The crystal and its order are cubic, so to second order in the coupling no direction is favoured. The fourth-order constant that is left isn't calculated. In a metal it is usually some hundredths of a MJ/m³, but can be much more where an atom has a large orbital moment."]}, "run_times": {"this_property": ["r²SCAN single point with force-theorem magnetic anisotropy (4 atoms, 9×9×9 k-mesh, spin-polarised): 53 s on 4 vCPUs (Intel Xeon)."]}}